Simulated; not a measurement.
{"formula": "MgSnO3", "space_group": "I4/mcm", "property": "infrared spectrum", "method": {"name": "r²SCAN, from the harmonic vibrations at Γ and the Born charges", "program": "dft", "known_error": "In our tests of r²SCAN on 200 measured infrared and Raman lines of 41 crystals, half of the frequencies were within 1.6% and nine in ten within 7%, soft ones worst, but no intensity was compared with a measurement."}, "notes": ["Only a few kinds of bond are examined in naming a mode's motion, so it may also stretch others.", "The lines are at their harmonic, transverse frequencies, and a negative one is imaginary. Stability away from Γ wasn't calculated. Intensities are areas, averaged over directions and for a mole of the formula as it's written. A relative one has the largest as 100, and is null where symmetry forbids the line. Brackets give the direction of the field that is absorbed. Only the main shares of the kinetic energy are given.", "The values leave out spin–orbit coupling.", "The remaining notes are on the crystal's structure and ground state.", "The gap of an oxide of Zn, Cd, In or tetravalent Sn in r²SCAN is often half the real one."], "caution": "Some of these results are doubtful; see the notes after them.", "values": {"infrared_active_lines": 8, "strongest_line_cm-1": null, "as_calculated_for_the_unstable_structure": {"strongest_line_cm-1": null, "its_intensity_km_per_mol": null, "total_intensity_km_per_mol": 3781, "highest_polar_longitudinal_frequency_cm-1": 963, "lines": [{"frequency_cm-1": -298, "symmetry": "Eg", "relative_intensity": null, "raman_active": true, "kinetic_energy": "O 95%"}, {"frequency_cm-1": -195, "symmetry": "Eu (⊥ c)", "relative_intensity": 100, "raman_active": false, "kinetic_energy": "O 60%, Mg 40%"}, {"frequency_cm-1": -95, "symmetry": "A2u (∥ c)", "relative_intensity": 55, "raman_active": false, "kinetic_energy": "Mg 76%, O 22%"}, {"frequency_cm-1": -76, "symmetry": "Eg", "relative_intensity": null, "raman_active": true, "kinetic_energy": "Mg 77%, O 23%"}, {"frequency_cm-1": 125, "symmetry": "B2g", "relative_intensity": null, "raman_active": true, "kinetic_energy": "Mg 99%"}, {"frequency_cm-1": 217, "symmetry": "Eu (⊥ c)", "relative_intensity": 0, "raman_active": false, "kinetic_energy": "Mg 43%, Sn 30%, O 28%"}, {"frequency_cm-1": 232, "symmetry": "Eu (⊥ c)", "relative_intensity": 17, "raman_active": false, "kinetic_energy": "Sn 62%, O 35%"}, {"frequency_cm-1": 237, "symmetry": "B1u", "relative_intensity": null, "raman_active": false, "kinetic_energy": "O 100%"}, {"frequency_cm-1": 301, "symmetry": "A2u (∥ c)", "relative_intensity": 21, "raman_active": false, "kinetic_energy": "O 60%, Sn 29%"}, {"frequency_cm-1": 322, "symmetry": "Eu (⊥ c)", "relative_intensity": 51, "raman_active": false, "kinetic_energy": "O 57%, Sn 41%"}, {"frequency_cm-1": 341, "symmetry": "A1u", "relative_intensity": null, "raman_active": false, "kinetic_energy": "Sn 100%"}, {"frequency_cm-1": 384, "symmetry": "Eg", "relative_intensity": null, "raman_active": true, "kinetic_energy": "O 82%, Mg 18%"}, {"frequency_cm-1": 449, "symmetry": "A1g", "relative_intensity": null, "raman_active": true, "kinetic_energy": "O 100%"}, {"frequency_cm-1": 518, "symmetry": "B1g", "relative_intensity": null, "raman_active": true, "kinetic_energy": "O 100%", "motion": "stretches Sn–O"}, {"frequency_cm-1": 539, "symmetry": "B2g", "relative_intensity": null, "raman_active": true, "kinetic_energy": "O 99%"}, {"frequency_cm-1": 593, "symmetry": "A2g", "relative_intensity": null, "raman_active": false, "kinetic_energy": "O 100%", "motion": "stretches Sn–O"}, {"frequency_cm-1": 648, "symmetry": "Eu (⊥ c)", "relative_intensity": 78, "raman_active": false, "kinetic_energy": "O 95%", "motion": "stretches Sn–O"}, {"frequency_cm-1": 876, "symmetry": "A2u (∥ c)", "relative_intensity": 57, "raman_active": false, "kinetic_energy": "O 92%", "motion": "stretches Sn–O"}, {"frequency_cm-1": 878, "symmetry": "A2g", "relative_intensity": null, "raman_active": false, "kinetic_energy": "O 100%", "motion": "stretches Sn–O"}]}}, "structure": {"cell": {"a": 5.491, "c": 7.815}, "sites": [["Mg", "4b", 0, 0.5, 0.25], ["Sn", "4c", 0, 0, 0], ["O", "4a", 0, 0, 0.25], ["O", "8h", 0.1615, 0.6615, 0]], "relaxed_in": "r²SCAN", "starting_structure": "a guess, made by putting other elements into another crystal's structure, and relaxing or resizing it with learned potentials"}, "ground_state": {"method": "r²SCAN", "program": "dft", "energy_above_hull_meV_per_atom": 369, "magnetic_order": "none"}, "notes_on_the_results": {"notes": ["By symmetry, the optical modes are A1g + B1g + 2B2g + 3Eg, seen in Raman spectra alone; 3A2u + 5Eu, seen in infrared spectra alone; and A1u + 2A2g + B1u, seen in neither.", "The mode at 195i cm⁻¹ would give the strongest line if its frequency were real. No line or strength counts as a value, since the structure is unstable.", "The Born charges, as means over directions and each element's atoms, are 2.38 for Mg, 4.05 for Sn and −2.14 for O. A line's dipole needn't follow from the mean Born charges, since their principal values run from −3.08 to −1.73 for O.", "An imaginary frequency means that in r²SCAN the crystal would distort along that vibration. Moving the atoms along the vibration at 298i cm⁻¹ would lower the space group to C2/c or C2/m, or further, depending on how its components are combined.", "The remaining notes are on the crystal's structure and ground state.", "Another structure of this formula, one from the Materials Project in space group R-3, lies 360 meV per atom below the crystal."]}, "run_times": {"this_property": ["r²SCAN DFPT Γ-point phonons, permittivity and Born charges with their ground state (10 atoms, 5×5×5 k-mesh, further k-points of its own for the field's response): 17 s on 16 vCPUs (AMD EPYC)."]}}